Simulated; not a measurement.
{"formula": "Li2CeI8", "space_group": "C2/m", "property": "orbital make-up of the electronic states", "method": {"name": "r²SCAN+rVV10, with Löwdin's projections of the states", "program": "our DFT code", "known_error": "In our tests on 61 crystals, our DFT code and VASP agreed within 0.05 eV on a centre and 1 point on a share nine times in ten, but another choice of orbitals often changes a share by 10 to 60% of itself, and typically moves a centre by 0.1 eV, or by 0.3 for an early metal's d and 0.7 for a metal's p."}, "notes": ["Our DFT code projects the states on free atoms' orbitals, made orthogonal by Löwdin's method, and our own script averages over energy, so counts and shares are approximate.", "A shell's centre is the mean energy of the middle 80% of its filled states, over all its element's atoms, and its marks are the means around their 10% and 90% points. Its count includes its share of the bonds, so a formally empty shell has one too.", "Energies are from the valence-band top, and states are counted down to −12 eV, or −17 for Ce 5d and I 5p. A shell may have gaps between its marks, so its centre is a mean and needn't be a level. Weight in a distant band can pull a mark far out, and the centre too.", "The shares of the highest filled and the lowest empty state are means over any states that are degenerate with them. Those within 0.3 eV can differ, since a flatter band nearby can outweigh that state.", "The rest of the states lies in shells that aren't named, such as most elements' outer s, or in no orbital, as between the atoms. Most metals' empty p shells aren't projected on, so their neighbours' counts and shares take in part of that weight.", "The d shell of Ce is wide enough to take in part of the neighbours' states, so its weight in the filled states can be too high.", "These states are calculated without spin–orbit coupling, which would split Ce 4f and I 5p.", "The remaining notes are on the crystal's structure and ground state.", "r²SCAN leaves the 4f electron of trivalent Ce at the Fermi level, which can make an insulator a metal. A partly filled 4f shell has several states in r²SCAN, and a calculation can end in one that is up to 0.1 eV per atom above the lowest.", "With spin–orbit coupling a gap in r²SCAN+rVV10 is usually too narrow, so it needn't be nearer the real one than the gap without."], "caution": "The crystal's structure or ground state is in some doubt; see the notes after the results.", "structure": {"cell": {"a": 12.235, "b": 12.39, "c": 7.007, "beta": 112.14}, "sites": [["Li", "4i", 0.2226, 0, 0.7467], ["Ce", "2a", 0, 0, 0], ["I", "4i", 0.2413, 0, 0.3669], ["I", "4i", 0.4276, 0, 0.1125], ["I", "8j", 0.0964, 0.1706, 0.8045]], "relaxed_in": "r²SCAN+rVV10", "starting_structure": "a calculated one from the Alexandria database"}, "values": {"filled_shells": {"Ce 5d": {"electrons_per_atom": 2.1, "centre_eV": null, "lower_mark_eV": null, "upper_mark_eV": -1.1}, "Ce 4f": {"electrons_per_atom": 1.1, "centre_eV": -0.83, "lower_mark_eV": -1.4, "upper_mark_eV": -0.3}, "I 5p": {"electrons_per_atom": 5.2, "centre_eV": -1.5, "lower_mark_eV": -2.9, "upper_mark_eV": -0.5}}, "shares_within_0.3_eV_of_the_valence_band_top_percent": {"I 5p": 94, "Ce 4f": 3, "Ce 5d": 1, "the rest": 1}, "shares_within_0.3_eV_of_the_conduction_band_bottom_percent": {"Ce 4f": 95, "I 5p": 5}, "shares_of_the_highest_filled_state_percent": {"I 5p": 98, "Ce 4f": 1, "Ce 5d": 1, "the rest": 1}, "shares_of_the_lowest_empty_state_percent": {"Ce 4f": 100}}, "ground_state": {"method": "r²SCAN+rVV10", "program": "our DFT code", "energy_above_hull_meV_per_atom": 92, "magnetic_order": "none"}, "notes_on_the_results": {"notes": ["Part of Ce 5d lies far down, among the s bands, which pull its lower mark down to −10.5 eV, and can pull its centre too, which comes out at −2.70 eV, so neither is given as a value.", "The remaining notes are on the crystal's structure and ground state.", "At its size, the gap in r²SCAN+rVV10 is typically 20 to 40% too narrow, by our tests, and can be under half the real one.", "Its Ce comes out tetravalent, with no moment, which is doubtful in a compound without N, O, F or Cl: in our tests Ce was trivalent in all 30 such compounds that had a gap and a measured structure, though most of their formulas ask for that. So the real crystal, if it exists, may have moments on Ce, and then a narrower gap or none, whatever the method's usual error."]}, "run_times": {"this_property": ["Our DFT code, r²SCAN+rVV10 single point with density of states (11 atoms, 80 k-points, 441-point k-mesh for the density of states): 79 s on 16 vCPUs (Intel Xeon)."]}}